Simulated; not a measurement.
{"film": "amorphous In–Ga–Zn oxide (In:Ga:Zn = 2:1:3)", "defect": "one added H", "series": "Added H atoms in amorphous In–Ga–Zn oxide (In:Ga:Zn = 2:1:3), from site to site", "method": "Plane-wave PAW DFT in our DFT code, at the one k-point (¼, ¼, ¼) and at the film's own fixed lattice. r²SCAN found the structures, with the middle of a smooth cutoff at 330 eV in the searches and then at 540 eV. HSE06, DD-PBE0 and HISS are single points at those structures, at 510 eV. DD-PBE0 has 1/ε∞ = 0.26 of exact exchange, by the film's calculated ε∞, and HISS is a double range-separated hybrid. An even number of electrons was relaxed without spin, and then tested for a lower magnetic state in r²SCAN, but in the hybrids only at saddles with a narrow gap. \"HSE06, relaxed\" is no single point, but has each structure converged again in HSE06. At each charge DFT relaxed starting structures about the site, and for a full shell that stayed there a learned potential proposed more. The lowest form at the site was taken, which needn't be the lowest in the cell. Where hops were searched, it then settled, step by step, into any lower minimum that it reaches with its electrons kept, either over less than 0.2 eV or, if that minimum is no hop away, by a way no higher than its lowest hop. Values are for the settled form unless they say otherwise. H was searched throughout one sphere, of radius 3.5 Å about an O, so its forms lie at different places. At +1 it's a hydroxyl. At −1 it was searched as H⁻ on metal, and separately as a hydroxyl beside two electrons that metals trap within 4.2 Å of the H, and a level takes the lower of those in each method unless it says otherwise. That second search mostly began by drawing two metals together as the O between them made way. It had no learned potential, hops or settling, so how fast its form arises is unknown, and charge 0 wasn't started from it. A formation energy has the Fermi level at the conduction edge, counts O from ½O₂ and H from ½H₂ at rest, and has Kumagai and Oba's correction for a charge's images. A level (q/q′) is the Fermi level at which those charges tie. Levels are counted from the same method's conduction edge in the perfect cell, with its atoms at rest, so a negative one is in the gap and a positive one in the band. That edge is at Γ, from a 2×2×2 mesh. Electrons that spread over more than a quarter of the atoms are the band's, and give no value. Atoms' shares and charges, lengths and harmonic wavenumbers are r²SCAN's. A free energy adds the ideal gas and three modes for each atom that comes or goes, and no other change in the film's vibrations or edges. To see whether the glass itself had relaxed, each full shell's form was undone, with any missing O put back in the best of up to 25 holes. A form one hop away wasn't, and may include such a gain. It's the end of one of the lowest few hops, and others may end lower. In, Ga and Zn count as bonded to O within 2.65, 2.35 and 2.5 Å, and to H within 2.45, 2.2 and 2.25. A bond to O is broken or made if it passes that by 0.15 Å on both sides. Coordinates are in Å from the O, the vacant site, the H or the middle of two H.", "film's_making": "The film is modelled by 7 cubic, periodic and stoichiometric cells of 162 atoms, with no surface and no hydrogen of their own. A learned potential cooled each from a melt, at 10 K/ps from 1,900 to 700 K, at no pressure. 3 more of this film's cells were dropped for beginning to crystallise. r²SCAN relaxed the cells to zero pressure, though a cube keeps a shear stress of about 1 GPa, and aged them: it put a vacancy (neutral, and +2) or a proton at each O, or a hydride beside each metal atom, relaxed, undid that and relaxed again, and kept any form that was over 0.04 eV lower with no O–O or metal–metal bond. A wider search can still find lower ones. A sputtered or ALD film isn't made so, and its structure may differ.", "known_errors": "At 34 sites r²SCAN's search was repeated with twice the effort and another seed. Of their 60 forms, 49 kept their energy within 0.05 eV. Seven came out lower, by up to 0.4 eV (about 30% of r²SCAN's gap), and four higher, by up to 0.75. Forms in five compositions were relaxed again in cells eight times as large, in r²SCAN at the lower cutoff and with no new search. Some bare vacancies then gave their electrons to the band, and fell by 0.4 to 1.5 eV (30% of r²SCAN's gap or more), so the small cell can hold forms that a film wouldn't. They were all three neutral ones whose filled level lay within 0.3 eV of the conduction edge, three of 13 from there to 0.7, and seven of nine at +1 within 0.6, but none of 13 deeper forms. With electrons kept at the defect, 39 levels moved by 0.05 eV (root mean square; 4% of that gap), and 81 formation energies by 0.06, but 20 others, in which more than five atoms move over 0.5 Å, by 0.18 (15%). At the same structures, 16 r²SCAN levels differed in VASP by 0.04 eV, and 40 formation energies by 0.07 (root mean squares; 3 and 5% of the gap). From each method's conduction edge, 29 levels lay on average 0.57 eV higher in r²SCAN than in the RPA with G₀W₀'s edge, and 0.40 higher in HSE06 (19 and 14% of G₀W₀'s gap). DD-PBE0's and HISS's differed from the RPA's by 2 and 5% of it (root mean squares), though their gaps are 17% wider. Those tests were made before the hydroxyl was searched at −1. With about twice the starts its energy stayed within 0.05 eV at 17 of 24 sites, fell at six, by up to 0.3 eV (about 25% of r²SCAN's gap), and rose at one, by 0.4. A site then also starts from the whole cell's other minima, which lowered about one in eight, by a median of 0.3 eV and up to 1.2. Others may be missed by as much. In cells eight times as large, 20 forms with two electrons trapped beside one H were relaxed again too. Five of the nine whose filled level lay over r²SCAN's conduction edge or within 0.3 eV of it gave them to the band, but none of 11 deeper ones. With their electrons kept, their levels moved by 0.05 eV (root mean square; 3% of r²SCAN's gap). With the hydroxyl, 13 r²SCAN levels differed in VASP by 0.02 eV (2% of the gap), and 11 lay on average 0.57 eV over the RPA's, HSE06's 0.36 over, DD-PBE0's 0.04 under and HISS's 0.06 over (19, 12, 1 and 2% of G₀W₀'s gap). The correction for images puts its whole charge at the H, which by a model of two point charges lowers its level by about 0.02 eV.", "lab_check": "We found no measured thermodynamic level or formation energy of this defect in an amorphous film, so those and their trends with composition are unchecked. r²SCAN and HSE06 make H a shallow donor in crystalline ZnO, In₂O₃ and β-Ga₂O₃, as H or muonium is observed to be, while DD-PBE0 and HISS put its (+1/−1) level 0.3 eV under β-Ga₂O₃'s conduction edge. In dense amorphous InGaZnO₄ each method makes the lowest H⁺ stabler than the lowest H⁻ up to the conduction edge, in all eight cells, and in HSE06 no neutral atom was stable at any of 58 sites, as measured carriers and muons imply. A hydroxyl beside two trapped electrons, which was searched after that check, is stabler than the cell's lowest H⁺ at the edge in one of them in DD-PBE0 and HISS, and in none in r²SCAN or HSE06. With no bar set, H⁻'s filled level there (at the 50 or so sites where it stood out from the valence band) was on average 27% shallower in HSE06 than a measured state that grows with H but may be OH's, and 3 to 6% deeper in HISS and DD-PBE0. Five of hydrogen's harmonic wavenumbers in crystalline ZnO and In₂O₃ were 5.3% from measured ones in r²SCAN (root mean square, with the stretches' anharmonicity taken out), which just misses our bar of 5%. HSE06's gap of amorphous InGaZnO₄ is 21% under measured ones, and DD-PBE0's and HISS's are 8 to 9% over.", "cell": {"atoms": "In24 Ga12 Zn36 O90", "side_Å": 12.56, "film's_density_g/cm³": 6.06}, "site": "cell 6, site 121, an O that was chosen at random, apart from its cell's others", "cell's_gap_eV": {"r²SCAN": 1.0, "HSE06": 2.11, "DD-PBE0": 2.89, "HISS": 3.0, "HSE06, relaxed": 2.18}, "calculated_static_permittivity_in_the_correction": 14.4, "charges": [{"charge": "+1", "starting_structures": "61, of which 17 went to another place or bonding", "hydrogen_is": "a hydroxyl", "hydrogen": [{"nearest_O_Å": 0.97, "next_O_Å": 2.22, "between_those_O_Å": 2.83, "nearest_O's_metals": "Zn at 2.05 Å (4 O), In at 2.20 Å (6 O), In at 2.50 Å (6 O)", "Bader_charge_e": 0.57}], "from_the_chosen_site_Å": 3.49, "film's_change": {"furthest_move": "Zn by 1.14 Å", "move_over_0.5_Å": "2 Zn, 1 O and 1 In", "bonds_broken": "1 In–O and 3 Zn–O", "bonds_made": "1 In–O and 1 Zn–O"}, "atoms_within_3.5_Å_xyz": "H 0.00 0.00 0.00; O 0.32 0.40 0.83; O 1.27 -1.49 -1.05; Zn -0.63 2.22 0.78; O -1.52 -0.76 -1.82; In -0.88 -0.79 2.24; Zn 0.30 -0.66 -2.55; In 2.64 -0.29 0.23; O -2.44 -0.01 1.10; Ga 0.37 -2.94 -0.31; O 2.45 1.70 -0.47; O -0.35 -2.67 1.38; O -1.11 2.63 -1.09; In -1.93 1.31 -2.40; O 0.09 1.12 -3.29", "H's_wavenumbers_cm⁻¹": [3668, 865, 759], "formation_energy_eV": {"r²SCAN": -0.85, "HSE06": -0.67, "DD-PBE0": -0.34, "HISS": -0.3, "HSE06, relaxed": -0.65}, "of_which_the_images'_correction_in_r²SCAN_eV": 0.13, "to_add_for_a_free_energy_eV": {"for its H, against 0.05 bar of H₂": {"100 °C": 0.44}}}, {"charge": "0", "searched_without": "any start from the hydroxyl beside trapped electrons, which with one electron may be a form too, and the lowest", "starting_structures": "2, of which 2 gave electrons to the conduction band", "no_form": "r²SCAN found none here, and the hybrids weren't tried."}, {"charge": "−1", "searched_as": "H⁻ on metal", "starting_structures": "45, of which 14 went to another place or bonding and 12 gave electrons to the conduction band", "hydrogen_is": "H on metal", "hydrogen": [{"nearest_O_Å": 2.241, "its_metals": "Zn at 1.62 Å (3 O), In at 1.89 Å (5 O)", "Bader_charge_e": -0.41}], "from_the_chosen_site_Å": 3.03, "film's_change": {"furthest_move": "O by 1.28 Å", "move_over_0.5_Å": "1 O and 1 Zn", "bonds_broken": "3 Zn–O", "bonds_made": "1 In–O"}, "atoms_within_3.5_Å_xyz": "H 0.00 0.00 0.00; Zn -1.41 0.19 -0.78; In -0.43 -0.52 1.76; O 1.94 -0.53 -0.99; O -0.07 1.64 1.67; O -1.13 -1.75 -1.19; Zn 2.27 0.44 0.73; Zn 0.80 -2.12 -0.97; O -2.61 -0.08 0.89; O 1.64 -0.71 2.16; O 0.75 2.35 -1.51; Ga 0.56 2.87 0.34; O -2.11 1.44 -2.01; In 1.84 0.81 -2.70; O -1.03 -2.61 1.95", "H's_wavenumbers_cm⁻¹": [1567, 1223, 716], "highest_filled_Kohn–Sham_level_with_over_8%_on_H,_where_near_or_over_the_valence_edge_eV": {"r²SCAN": -0.88, "HSE06": -1.79, "DD-PBE0": -2.56, "HISS": -2.59, "HSE06, relaxed": -1.81}, "formation_energy_eV": {"r²SCAN": 1.78, "HSE06": 1.68, "DD-PBE0": 1.33, "HISS": 1.27, "HSE06, relaxed": 1.66}, "of_which_the_images'_correction_in_r²SCAN_eV": 0.09, "to_add_for_a_free_energy_eV": {"for its H, against 0.05 bar of H₂": {"100 °C": 0.33}}}, {"charge": "−1", "searched_as": "a hydroxyl beside two trapped electrons", "starting_structures": "103, of which 73 gave electrons to the conduction band, 15 went to another place or bonding and 1 trapped their charge elsewhere in the film", "hydrogen_is": "a hydroxyl", "hydrogen": [{"nearest_O_Å": 0.987, "next_O_Å": 1.62, "between_those_O_Å": 2.6, "nearest_O's_metals": "Ga at 1.88 Å (3 O), Ga at 1.96 Å (5 O)", "Bader_charge_e": 0.62}], "trapped_electrons": {"of_the_highest_filled_level": "Ga with 3 O has 18% (and gains 0.61 e), In with 4 O has 15% (and gains 0.55 e)", "closest_of_those_metals": "Ga–In at 2.58 Å, against 3.46 in the perfect film"}, "from_the_chosen_site_Å": 3.49, "film's_change": {"furthest_move": "O by 1.48 Å", "move_over_0.5_Å": "2 O, 2 Zn and 1 Ga", "bonds_broken": "2 In–O, 2 Ga–O and 2 Zn–O", "bonds_made": "2 Ga–O and 2 Zn–O"}, "atoms_within_3.5_Å_xyz": "H 0.00 0.00 0.00; O 0.00 0.99 0.00; O -0.11 -1.60 -0.25; Zn 1.75 -1.31 -1.00; Ga -0.52 1.66 1.77; Ga -0.26 1.83 -1.66; O 2.57 0.20 -0.16; Ga -1.72 -1.56 -1.20; O 0.99 0.63 2.49; O -2.11 0.66 1.75; O 0.18 0.76 -3.13; O -3.08 -0.39 -0.91; Zn 1.24 -1.38 2.72; Ga 2.76 0.94 1.76", "H's_wavenumbers_cm⁻¹": [3208, 1184, 827], "trapped_electrons'_Kohn–Sham_level_eV": {"r²SCAN": -0.53, "HSE06": -1.24, "DD-PBE0": -1.98, "HISS": -1.89, "HSE06, relaxed": -1.28}, "formation_energy_eV": {"r²SCAN": 1.6, "HSE06": 1.41, "DD-PBE0": 1.06, "HISS": 1.07, "HSE06, relaxed": 1.36}, "of_which_the_images'_correction_in_r²SCAN_eV": 0.08, "to_add_for_a_free_energy_eV": {"for its H, against 0.05 bar of H₂": {"100 °C": 0.44}}, "relaxed_at_+1,_in_r²SCAN_at_the_lower_cutoff": {"over_the_form_given_at_+1_eV": 0.56, "film's_furthest_atom_from_its_first_place_Å": 0.87}}], "level_(+1/−1)_from_the_conduction_edge_eV": {"r²SCAN": 1.23, "HSE06": 1.04, "DD-PBE0": 0.7, "HISS": 0.68, "HSE06, relaxed": 1.01}, "that_level_with_each_form_at_−1_eV": {"searched as H⁻ on metal": {"r²SCAN": 1.32, "HSE06": 1.17, "DD-PBE0": 0.83, "HISS": 0.78, "HSE06, relaxed": 1.15}, "searched as a hydroxyl beside two trapped electrons": {"r²SCAN": 1.23, "HSE06": 1.04, "DD-PBE0": 0.7, "HISS": 0.68, "HSE06, relaxed": 1.01}}, "stable_charge_at_the_conduction_edge,_before_any_hop": {"r²SCAN": "+1", "HSE06": "+1", "DD-PBE0": "+1", "HISS": "+1", "HSE06, relaxed": "+1"}, "those_methods_agree_on_it": true, "repeats": [{"method": "r²SCAN in VASP 6.6.1, with its usual PAW potentials (In_d, Ga_d, Zn, O and H), at 600 eV and at the same k-point and structures. Where a filled level lies within 0.5 eV of the conduction edge, the lower of a singlet and a triplet is taken. A charged cell's PBEsol start warns of BRMIX, as it begins from neutral atoms. The gases, the alignment, the gap and the edge are VASP's own, the last two from a run at Γ alone.", "cell's_gap_eV": 0.96, "formation_energy_by_charge,_with_the_first_form_at_−1_eV": {"+1": -0.83, "−1": 1.8}, "level_(+1/−1)_with_the_first_form_at_−1,_from_the_conduction_edge_eV": 1.31}], "notes": ["At charge +1, the film doesn't go back once the defect is undone, but in r²SCAN stays 0.11 eV over where it began.", "In the second form at −1, the film doesn't go back once the defect is undone, but in r²SCAN stays 0.15 eV over where it began."], "note_on_the_runs": "A run of rough relaxations has up to four, with the time of all and the steps of the longest.", "run_times": ["rough r²SCAN relaxations of a search, in our DFT code, 31 runs (162 to 163 atoms): 36 to 606 s each on 8 vCPUs (AMD EPYC, Intel Xeon).", "relaxations with a learned potential, and not DFT, 2 runs (163 atoms): 6 to 7 s each on one shared H100.", "rough r²SCAN relaxations of a search, in our DFT code, 31 runs (162 to 163 atoms): 65 to 1,969 s each on 4 vCPUs (AMD EPYC, Intel Xeon).", "r²SCAN relaxation and single point, in our DFT code, 6 runs (162 to 163 atoms): 141 to 580 s each on 8 vCPUs (AMD EPYC, Intel Xeon).", "single points in HSE06, DD-PBE0, HISS, with the search for lower states, in our DFT code, 2 runs (163 atoms): 853 to 1,893 s each on 16 vCPUs (Intel Xeon).", "HSE06 relaxation and single point, in our DFT code, 2 runs (163 atoms): 331 to 582 s each on 16 vCPUs (AMD EPYC, Intel Xeon).", "r²SCAN force constants by finite differences, in our DFT code, 3 runs (163 atoms): 231 to 941 s each on 8 vCPUs (AMD EPYC, Intel Xeon).", "the molecule H₂ in each method, in our DFT code (2 atoms): 46 s on one H200.", "single points in HSE06, DD-PBE0, HISS, with the search for lower states, in our DFT code (163 atoms): 51 s on one H100.", "HSE06 relaxation and single point, in our DFT code (163 atoms): 32 s on one H100.", "single points in HSE06, DD-PBE0, HISS, with the search for lower states, in our DFT code (162 atoms): 43 s on one H200.", "HSE06 relaxation and single point, in our DFT code (162 atoms): 19 s on one H200.", "single points in r²SCAN, HSE06, DD-PBE0, HISS, with the search for lower states, in our DFT code (162 atoms): 98 s on one H200.", "single points in HSE06, with the search for lower states, in our DFT code (162 atoms): 36 s on one H200."]}